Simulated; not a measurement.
{"formula": "Mg14AlSn", "space_group": "Amm2", "property": "relaxed structure and formation energy", "method": {"name": "r²SCAN", "program": "dft", "known_error": "On alloys and other crystals with few anions or none in our tests, it missed measured formation enthalpies by 0.05 eV per atom and volumes by 1.5% on average. Its competing phases and elements may have used any of our builds. Put on one zero, their energies agreed within 0.13 meV per atom in nine of ten, but about one magnetic run in fifty ended in another state."}, "notes": ["A learned potential took the relaxation's first steps, and DFT finished it. No distortion of lower symmetry was looked for, except any that an order of spins or orbitals brings, so the crystal may be unstable against one.", "The values with spin–orbit coupling rest on a further run, with no atom moved. All the others leave it out.", "The hull is built from a list of measured and predicted phases of these elements, in the same method. Most of those were relaxed by a learned potential and then loosely by DFT, which in a few left the potential's cell as it was.", "The states at the Fermi level are averaged over about 0.1 eV.", "A label such as Mg1 counts that element's sites, in the structure's order.", "The formation energy is relative to hcp Mg, fcc Al and grey Sn.", "The relaxed crystal is itself among the listed phases, one from the Materials Project.", "r²SCAN puts grey tin, the reference for Sn, about 0.1 eV per atom too far below white tin, the metal (against the real difference in Mehl et al., arXiv:2010.07168). So a metal's formation energy can be about 0.1 eV too high for each Sn atom, as our fit to measured intermetallics also finds, with a wide scatter. That changes its energy above the hull only where elemental Sn is a competing phase."], "values": {"formation_energy_eV_per_atom": -0.003, "energy_above_hull_meV_per_atom": 49, "cohesive_energy_eV_per_atom": 1.93, "band_gap_eV": 0.0, "states_at_fermi_level_per_eV_per_atom": 0.39, "unenhanced_sommerfeld_coefficient_mJ_per_K2_per_mol_of_atoms": 0.91, "density_g_per_cm3": 2.28, "volume_Å3_per_atom": 22.15, "magnetic_order": "none", "formation_energy_with_spin_orbit_eV_per_atom": -0.003, "band_gap_with_spin_orbit_eV": 0.0, "states_at_fermi_level_with_spin_orbit_per_eV_per_atom": 0.39, "dimensions_of_bonding": 3, "is_polar": true, "nearest_neighbours_Å": {"Mg–Al": 3.09, "Mg–Mg": 3.1, "Mg–Sn": 3.11}, "neighbours": {"Mg1, Mg2 and Mg5": "12 Mg at 3.13 to 3.20 Å [anticuboctahedron]", "Mg3": "11 Mg at 3.14 to 3.18 Å and 1 Sn at 3.15 Å [anticuboctahedron]", "Mg4": "1 Al at 3.09 Å and 11 Mg at 3.12 to 3.18 Å [anticuboctahedron]", "Mg6": "8 Mg at 3.10 to 3.18 Å, 2 Al at 3.12 and 3.19 Å and 2 Sn at 3.13 and 3.18 Å [anticuboctahedron]", "Mg7": "1 Al at 3.09 Å, 10 Mg at 3.10 to 3.23 Å and 1 Sn at 3.11 Å [anticuboctahedron]", "Al": "10 Mg (6 at 3.09, 2 at 3.12 and 2 at 3.19 Å) and 2 Sn at 3.18 Å [anticuboctahedron]", "Sn": "10 Mg at 3.11 to 3.18 Å and 2 Al at 3.18 Å [anticuboctahedron]"}, "lowest_mixture_of_other_formulas": [{"formula": "Mg", "share_of_atoms": 0.656}, {"formula": "Mg2Sn", "space_group": "Fm-3m", "share_of_atoms": 0.188, "formation_energy_eV_per_atom": -0.26, "structure_is_from": "the Materials Project"}, {"formula": "Mg3Al2", "space_group": "P4_132", "share_of_atoms": 0.156, "formation_energy_eV_per_atom": -0.018, "structure_is_from": "OQMD"}], "energy_above_that_mixture_meV_per_atom": 49}, "structure": {"cell": {"a": 10.233, "b": 6.362, "c": 10.89}, "sites": [["Mg", "2a", 0, 0, 0], ["Mg", "2a", 0, 0, 0.4995], ["Mg", "4c", 0.249, 0, 0.6692], ["Mg", "4c", 0.2531, 0, 0.1675], ["Mg", "4d", 0, 0.2492, 0.2513], ["Mg", "4e", 0.5, 0.2497, 0.7501], ["Mg", "8f", 0.2558, 0.2462, 0.919], ["Al", "2b", 0.5, 0, 0.0038], ["Sn", "2b", 0.5, 0, 0.5024]], "relaxed_in": "r²SCAN", "before_relaxation": {"source": "a calculated one from the Alexandria database", "space_group": "Amm2", "cell": {"a": 10.173, "b": 6.453, "c": 11.001}, "sites": [["Mg", "2a", 0, 0, 0], ["Mg", "2a", 0, 0, 0.4993], ["Mg", "4c", 0.2504, 0, 0.6688], ["Mg", "4c", 0.2553, 0, 0.1666], ["Mg", "4d", 0, 0.2487, 0.2509], ["Mg", "4e", 0.5, 0.2492, 0.7499], ["Mg", "8f", 0.2561, 0.2454, 0.9186], ["Al", "2b", 0.5, 0, 0.0026], ["Sn", "2b", 0.5, 0, 0.502]]}}, "notes_on_the_results": {"notes": ["Another structure of this formula, one from the Materials Project in space group P-6m2, lies 11 meV per atom below the crystal. That structure has a formation energy of −0.014 eV per atom and 22.1 Å³ per atom, and is listed with 16 atoms in its primitive cell. On its own mesh of k-points, that structure's gap is zero in r²SCAN.", "No moments survive from a start with parallel spins."]}, "run_times": {"relaxation_and_ground_state": ["The learned potential PET-MAD, first guess at the structure, which DFT may not use (16 atoms): 12 s on 4 vCPUs (AMD EPYC).", "r²SCAN single point, 2 runs (16 atoms): 15 s (108 k-points, light settings) and 36 s (32 k-points, spin-polarised) on 4 vCPUs (AMD EPYC).", "r²SCAN single point (16 atoms, 108 k-points, spin-polarised, light settings): 12 s on 16 vCPUs (AMD EPYC).", "r²SCAN relaxation, 2 runs (16 atoms): 26 s (108 k-points, 9 steps) and 46 s (648 k-points, 5 steps) on 16 vCPUs (AMD EPYC).", "r²SCAN single point with band energies (16 atoms, 144 k-points, bands at 126 k-points): 25 s on 16 vCPUs (AMD EPYC).", "r²SCAN single point with density of states (16 atoms, 75 k-points, 600-point k-mesh for the density of states): 18 s on 16 vCPUs (AMD EPYC).", "r²SCAN+SOC single point with density of states (16 atoms, 75 k-points, 600-point k-mesh for the density of states): 49 s on 16 vCPUs (AMD EPYC).", "Together these used 51 vCPU-minutes."]}}